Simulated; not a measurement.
{"formula": "Cd2OS", "space_group": "Pnma", "property": "Bader charges", "method": {"name": "r²SCAN, with Bader's analysis of the density", "program": "our DFT code", "known_error": "In our tests on over 100 crystals, our DFT code's and VASP's mean charges of an element differed by 0.01 e in the median, and by about 0.3 e at most, in perchlorates, where our DFT code's match a calculation with all the electrons."}, "notes": ["Sites are numbered by element in the order of the structure's list, and are given only where an element's atoms differ by 0.05 e or more.", "A Bader charge is not an oxidation state: in a salt it's usually smaller, and in an alloy it also counts how the atoms share the space.", "Our own script averages the atoms' charges, and gives any maximum of the density on a bond between two like atoms of a non-metal or metalloid to those atoms.", "The remaining notes are on the crystal's structure and ground state.", "The gap of an oxide of Zn, Cd, In or tetravalent Sn in r²SCAN is often half the real one."], "caution": "The crystal's structure or ground state is in some doubt; see the notes after the results.", "structure": {"cell": {"a": 5.915, "b": 3.706, "c": 13.819}, "sites": [["Cd", "4c", 0.1517, 0.25, 0.1844], ["Cd", "4c", 0.2916, 0.25, 0.9168], ["O", "4c", 0.2802, 0.25, 0.3292], ["S", "4c", 0.2343, 0.25, 0.5678]], "relaxed_in": "r²SCAN", "starting_structure": "a calculated one from the Open Quantum Materials Database"}, "values": {"mean_charges_e": {"Cd": 1.1, "O": -1.21, "S": -0.99}, "charges_of_unlike_sites_e": {"Cd1": 1.06, "Cd2": 1.14}, "mean_basin_volumes_Å3": {"Cd": 17.7, "O": 14.8, "S": 25.4}}, "ground_state": {"method": "r²SCAN", "program": "our DFT code", "energy_above_hull_meV_per_atom": 101, "magnetic_order": "none"}, "notes_on_the_results": {"notes": ["The remaining notes are on the crystal's structure and ground state.", "Another structure of this formula, one from Alexandria in space group I-42d, lies 29 meV per atom below the crystal."]}, "run_times": {"this_property": ["Our DFT code, r²SCAN single point with Bader charges (16 atoms, 140 k-points): 49 s on 4 vCPUs (Intel Xeon)."]}}